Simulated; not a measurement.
{"formula": "CsZnAmTe3", "space_group": "Cmcm", "property": "electric field gradients and quadrupole couplings", "method": {"name": "r²SCAN+rVV10", "program": "dft", "known_error": "In our tests on 74 crystals, none a known magnet or with a U, 83 quadrupole couplings lay typically 10% from the measured ones, but small ones can be far off, and in four salts with nearly degenerate d orbitals Fe's Mössbauer splittings were mostly 1.6 to 3 times too large."}, "notes": ["The gradients are for atoms at rest. Vzz is the tensor's principal value of largest size. A coupling is the size of eQVzz/h, for the isotope's tabulated quadrupole moment Q (Stone, IAEA, INDC(NDS)-0833, 2021). A site's number counts its element's sites in the structure's order.", "Spin–orbit coupling is left out, which can move the gradients at and beside Am and Te. In our tests it moved some heavy elements' by next to nothing, and Bi's in Bi₂Se₃ by over half.", "The gradients are those of the magnetic state, whose order, uneven filling of the orbitals or slight distortion can give a site a gradient or an asymmetry that the structure's symmetry forbids. Where it makes a site's atoms differ, the largest is given. An NQR line leaves out the hyperfine field of that order, which would split it.", "The remaining notes are on the crystal's structure and ground state.", "Nearly all the compounds of Am from which the hull is built are copies of like elements' compounds, so a missing competing phase is likelier than usual.", "A partly filled 5f shell has several states in r²SCAN, and a calculation can end in one that is up to 0.1 eV per atom above the lowest, with another gap and another ranking of the magnetic orders. In our tests, r²SCAN's volumes for metals with moments on americium ran from 4 to 15% too large. In our tests against measurement, r²SCAN bound trivalent americium too weakly, by about 0.8 eV for each Am atom, and tetravalent by 0.4. So it can make americium divalent where it really isn't.", "The ground state's moments on americium are the spins alone, without the orbital moments that spin–orbit coupling brings. In trivalent americium, the usual kind, the orbital moment cancels the spin, so americium may really have no moment.", "DFT can miss strong correlation in the 5f bands of americium, so the real states at the Fermi level may be quite different.", "r²SCAN+rVV10 can give a metal moments that are too large, or that the real one lacks, and can choose the wrong order."], "caution": "Some of these results are doubtful; see the notes after them.", "values": {"sites": {"Cs": {"Vzz_1e21_V_per_m2": 3.01, "asymmetry": 0.61, "isotope": "133Cs", "quadrupole_coupling_size_MHz": 0.249, "highest_NQR_line_MHz": 0.051}, "Zn": {"Vzz_1e21_V_per_m2": -2.67, "asymmetry": 0.33, "Vzz_axis": "along c", "isotope": "67Zn", "quadrupole_coupling_size_MHz": 7.88, "highest_NQR_line_MHz": 2.32}, "Am": {"Vzz_1e21_V_per_m2": null}, "Te1": {"Vzz_1e21_V_per_m2": -18.8, "asymmetry": 0.96}, "Te2": {"Vzz_1e21_V_per_m2": 20.3, "asymmetry": 0.0}}}, "structure": {"cell": {"a": 4.45, "b": 16.568, "c": 11.908}, "sites": [["Cs", "4c", 0, 0.2581, 0.25], ["Zn", "4c", 0, 0.5408, 0.25], ["Am", "4a", 0, 0, 0], ["Te", "4c", 0, 0.9435, 0.25], ["Te", "8f", 0, 0.3749, 0.5617]], "relaxed_in": "r²SCAN+rVV10", "starting_structure": "a guess, made by putting other elements into another crystal's structure, with its cell estimated from like compounds, by learned potentials and a fit to DFT's volumes"}, "ground_state": {"method": "r²SCAN+rVV10", "program": "dft", "energy_above_hull_meV_per_atom": 2, "magnetic_order": "antiferromagnetic", "kind_of_order_is_decided_in_this_method": false}, "notes_on_the_results": {"notes": ["In 10²¹ V/m², Vzz comes out as −2.07 (asymmetry 0.64) at Am. That isn't given as a value, since the f shell may be partly filled, and this calculation can't be relied on for which of its orbitals are filled.", "At Cs, Te1 and Te2, a coarser mesh of k-points may change the gradient by up to a quarter, or by 0.04 × 10²¹ V/m² where it is small.", "Where the asymmetry is near 1, Vzz's sign and axis say little.", "The remaining notes are on the crystal's structure and ground state.", "The magnetic order is undecided, since the lowest states are too close to rank with confidence.", "Spin–orbit coupling takes the ground state's density of states at the Fermi level from 0.41 to 0.51 per eV per atom."]}, "run_times": {"this_property": ["r²SCAN+rVV10 single point with electric field gradients, 2 runs (24 atoms, spin-polarised): 78 s (96 k-points) and 2.8 min (216 k-points) on 16 vCPUs (Intel Xeon)."]}}